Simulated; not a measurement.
{"formula": "Ca2Ni4GaSn3", "space_group": "P-4m2", "property": "Mössbauer parameters", "of": {"nucleus": "119Sn"}, "method": {"name": "r²SCAN", "program": "dft", "known_error": "In our tests its isomer shifts missed 27 measured ones by 0.12 mm/s on average, and its splittings were typically a quarter off, and too large for tin(II)."}, "notes": ["The parameters are for atoms at rest. Velocities are for the γ ray of 23.87 keV. The splitting has the sign of eQVzz, for the excited level's tabulated quadrupole moment Q of −132 mb (Stone, IAEA, INDC(NDS)-0833, 2021). A site's number counts its element's sites in the structure's order.", "The isomer shift is against CaSnO₃ or SnO₂, from the density at the nucleus by a straight line that is fitted to the measured shifts of 27 sites. How well it ranks similar crystals hasn't been tested.", "Spin–orbit coupling is left out, which can move the gradients at and beside Sn. In our tests it moved some heavy elements' by next to nothing, and Bi's in Bi₂Se₃ by over half."], "values": {"sites": {"Sn1": {"isomer_shift_mm_per_s": 1.72, "quadrupole_splitting_mm_per_s": 0.63, "Vzz_1e21_V_per_m2": -7.61, "asymmetry": 0, "Vzz_axis": "along c"}, "Sn2": {"isomer_shift_mm_per_s": 1.76, "quadrupole_splitting_mm_per_s": 0.02, "Vzz_1e21_V_per_m2": -0.26, "asymmetry": 0.47, "Vzz_axis": "at right angles to c"}}, "mean_isomer_shift_mm_per_s": 1.75}, "structure": {"cell": {"a": 4.312, "c": 10.165}, "sites": [["Ca", "2g", 0, 0.5, 0.2491], ["Ni", "1a", 0, 0, 0], ["Ni", "1b", 0.5, 0.5, 0], ["Ni", "2g", 0, 0.5, 0.6239], ["Ga", "1c", 0.5, 0.5, 0.5], ["Sn", "1d", 0, 0, 0.5], ["Sn", "2g", 0, 0.5, 0.8711]], "relaxed_in": "r²SCAN", "starting_structure": "a calculated one from the Alexandria database"}, "ground_state": {"method": "r²SCAN", "program": "dft", "energy_above_hull_meV_per_atom": 58, "magnetic_order": "none"}, "notes_on_the_results": {"notes": ["By Löwdin's projections, Sn1's valence shell holds 1.35 s and 2.95 p electrons, of which the p orbital along the axis of Vzz holds 1.11 electrons, and the two across it 0.92 each on average; Sn2's valence shell holds 1.46 s and 3.17 p electrons, of which the p orbital along the axis of Vzz holds 1.07 electrons, and the two across it 1.05 each on average. These counts move charge from anions to cations, so they compare only between sites with like neighbours, and to about 0.03 electron. In our tests an imbalance of under 0.2 electron followed the gradient poorly. In a few test crystals an s electron was worth about +3.6 mm/s of shift, and a p electron −0.4."]}, "run_times": {"this_property": ["r²SCAN single point with electric field gradients (10 atoms, 2,048 k-points): 66 s on 16 vCPUs (Intel Xeon).", "r²SCAN single point with electric field gradients (10 atoms, 968 k-points): 1.8 min on 4 vCPUs (Intel Xeon).", "r²SCAN single point (10 atoms, 486 k-points): 97 s on 4 vCPUs (Intel Xeon).", "Together these used 31 vCPU-minutes."]}}